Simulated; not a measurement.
{"formula": "Cd5OS4", "space_group": "I-4m2", "property": "point defect", "of": {"defect": "Li on Cd's site", "site": ["Cd", "4e", 0, 0, 0.2165]}, "method": {"name": "r²SCAN supercell at one k-point, searched from several starting structures in PBEsol, corrected for its size, and set against HSE06's band edges", "program": "VASP 6.6.1, with our DFT code for the band edges and the permittivity, and pydefect 0.10.1 for the correction", "known_error": "Twenty-four acceptors' levels were 0.26 eV from measured ones on average, and mostly too deep, and localised holes were up to 0.8 eV too deep; formation energies were 0.5 eV off for Schottky and Frenkel pairs, nearly all in halides, and a like calculation of neutral oxygen vacancies was 0.8 eV off."}, "notes": ["O₂ is taken as no richer than at 1000 K and 1 bar, and all else is at 0 K.", "Only the nearest neighbours are listed, so longer bonds may be left out.", "The remaining notes are on the crystal's structure and ground state.", "The gap of an oxide of Zn, Cd, In or tetravalent Sn in r²SCAN is often half the real one."], "caution": "Some of these results are doubtful; see the notes after them.", "values": {"host_band_gap_eV": 1.74, "stable_charges": [0, -1], "further_charges_may_be_stable": true, "transition_levels": [{"charges": "0/-1", "above_valence_band_eV": 0.69, "below_conduction_band_eV": 1.05, "kind": "hole localised at the defect"}], "formation_energy_with_fermi_level_at_valence_band_top_eV": {"0": 1.74, "-1": 2.42}, "formation_energy_with_fermi_level_in_mid_gap_eV": 1.55, "growth_for_these_energies": {"favours_the_defect": "most", "chemical_potentials_from_elements_at_0_K_eV": {"Li": -1.82, "Cd": -0.2}, "in_equilibrium_with": ["the phases into which the crystal would decompose, in its place", "solid CdO from the Materials Project", "solid CdS from the Materials Project", "solid Li₂CdO₂ from OQMD", "solid Li₂SO₄ from the Materials Project"]}, "unpaired_electrons": {"0": 1, "-1": 0}, "capture_of_a_carrier": {"charge_before": 0, "captures": "electron", "zero_phonon_line_eV": 1.05, "relaxation_energy_eV": 0.67, "mean_phonon_energy_meV": 24, "huang_rhys_factor": 28.1, "classical_barrier_to_nonradiative_capture_eV": 0.06, "emission_peak_if_radiative_eV": null, "emission_width_at_300_K_eV": null}}, "structure": {"cell": {"a": 4.093, "c": 27.639}, "sites": [["Cd", "2a", 0, 0, 0], ["Cd", "4e", 0, 0, 0.2165], ["Cd", "4e", 0, 0, 0.3913], ["O", "2c", 0, 0.5, 0.25], ["S", "4f", 0, 0.5, 0.0543], ["S", "4f", 0, 0.5, 0.6627]], "relaxed_in": "r²SCAN", "starting_structure": "a calculated one, made by putting other elements into a structure from the Materials Project or the Crystallography Open Database and relaxing it with the learned potential PET-OMat"}, "ground_state": {"method": "r²SCAN", "program": "our DFT code", "energy_above_hull_meV_per_atom": 48, "magnetic_order": "none"}, "notes_on_the_results": {"notes": ["Charges from +1 to −1 were calculated, in a supercell of 90 atoms whose images lie 12.3 Å apart. There, at one mean-value k-point, away from Γ, VASP relaxed eleven defect structures with PBEsol, and then, with r²SCAN, the best at each charge that the defect held. A relaxation stops, often at its first step in the second functional, once it is predicted to gain under 4 meV more in the first or 8 meV in the second, and that gain is counted. One that runs out of steps may have up to 50 meV left. The size correction (after Kumagai and Oba) uses a static permittivity of 9.7 to 10.2 by axis. Of three sites it is on the one that is lowest at a charge of −1, by 0.14 and 0.14 eV in PBEsol. Its other charges were started only there, and on another site its levels may differ.", "Aligned by the mean electrostatic potential, HSE06's valence-band top lies 0.40 eV below r²SCAN's, and its conduction-band bottom 0.18 eV above r²SCAN's, whose gap is 1.16 eV with the supercell's settings. Unless it is said below, a deep level stays put while those edges move, so its depth changes by that edge's shift.", "At the level (0/−1) the hole is localised on a single O (one with 3 Cd and 1 Li neighbours). Its energy is taken from the orbital that it empties, in the distorted cell with that orbital filled, since r²SCAN would spread it out, and moves with the valence-band top from r²SCAN to HSE06. It isn't known whether the defect can turn positive, since no starting structure put a second hole into the first one's distortion.", "At a charge of −1, it has 2 O at 2.16 to 2.19 Å and 2 S at 2.45 Å, where Cd had 2 O at 2.25 Å and 2 S at 2.53 Å. At a charge of 0 the defect has the localised hole. 83% of its orbital is on one O. The O's bond to Li, of 2.16 Å, lengthens by 1.32 Å, and its 3 bonds to Cd, of 2.20 Å, lengthen by between 0.03 and 0.09 Å. The O moves 0.61 Å relative to those neighbours.", "These energies put the crystal 48 meV per atom above its competing phases of other formulas, so it is taken as level with them, which narrows the chemical potentials' range or fixes them.", "At a charge of 0 the defect can capture an electron from the conduction-band bottom, which frees 1.05 eV. The atoms then move, by 5.3 amu^½ Å in mass-weighted distance, and give 0.67 eV to phonons, so the emission peaks at 0.39 eV. Of that relaxation, 0.12 eV is the correction for the cell's size, mostly for the ions' polarisation beyond it. The motion and its forces are only those within the cell. By the forces that set off that motion, the phonons' mean energy is 24 meV, and so the Huang–Rhys factor is 28. That makes the band 0.30 eV wide at half its height in the cold, and 0.45 eV at 300 K. The two states' parabolas cross 0.06 eV up, which is the classical barrier to capture without light. Any error in HSE06's gap passes into these energies. Stiff modes rule the phonons' mean energy, so the Huang–Rhys factor is a lower bound. By these energies so much of what the capture frees goes to phonons that it would hardly give light, so its peak and width are only for information. In our tests in GaN, this method's emission peaks were 0.15 to 0.9 eV too low.", "With the Fermi level at the valence-band top, the formation energy is 2.92 eV at a charge of +1. By these runs that charge is never stable, and in a larger cell the defect may not keep it."]}, "run_times": {"this_property": ["Our DFT code, r²SCAN single point (10 atoms, 49 k-points): 9 s on 4 vCPUs (AMD EPYC).", "Our DFT code, HSE06 single point with band energies (10 atoms, 81 k-points, bands at 1 k-point): 65 s on 16 vCPUs (AMD EPYC).", "Our DFT code, r²SCAN single point with band energies (10 atoms, 147 k-points, bands at 4 k-points): 14 s on 4 vCPUs (AMD EPYC).", "Our DFT code, r²SCAN DFPT Γ-point phonons, permittivity and Born charges with their ground state (10 atoms, 128 k-points, further k-points of its own for the field's response): 92 s on 16 vCPUs (AMD EPYC).", "pydefect, finite-size charge corrections, 15 runs: 2 to 3 s each on 4 vCPUs (AMD EPYC), summing to 42 s.", "Its runs, timed or not, include those on the perfect crystal, and any on an element, but not those behind its hull of competing phases."]}}